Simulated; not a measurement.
{"formula": "Pd4SnSi3", "space_group": "Pm", "property": "orbital make-up of the electronic states", "method": {"name": "r²SCAN, with Löwdin's projections of the states", "program": "our DFT code", "known_error": "In our tests on 61 crystals, our DFT code and VASP agreed within 0.05 eV on a centre and 1 point on a share nine times in ten, but another choice of orbitals often changes a share by 10 to 60% of itself, and typically moves a centre by 0.1 eV, or by 0.3 for an early metal's d and 0.7 for a metal's p."}, "notes": ["Our DFT code projects the states on free atoms' orbitals, made orthogonal by Löwdin's method, and our own script averages over energy, so counts and shares are approximate.", "A shell's centre is the mean energy of the middle 80% of its filled states, over all its element's atoms, and its marks are the means around their 10% and 90% points. Its count includes its share of the bonds, so a formally empty shell has one too.", "Energies are from the Fermi level, and states are counted down to −12 eV, or −17 for Sn 5s, Sn 5p and Si 3p. A shell may have gaps between its marks, so its centre is a mean and needn't be a level. Weight in a distant band can pull a mark far out, and the centre too.", "Densities of states are of both spins, and are converged to about 5%, except beside narrow peaks and in dips. Those at the Fermi level are averaged over about 0.1 eV, so beside a steep edge they take in its tail.", "The rest of the states lies in shells that aren't named, such as most elements' outer s, or in no orbital, as between the atoms. Most metals' empty p shells aren't projected on, so their neighbours' counts and shares take in part of that weight.", "These states are calculated without spin–orbit coupling, which would split Sn 5p.", "The remaining notes are on the crystal's structure and ground state.", "r²SCAN puts grey tin, the reference for Sn, about 0.1 eV per atom too far below white tin, the metal (against the real difference in Mehl et al., arXiv:2010.07168). So a metal's formation energy can be about 0.1 eV too high for each Sn atom, as our fit to measured intermetallics also finds, with a wide scatter. That changes its energy above the hull only where elemental Sn is a competing phase."], "values": {"filled_shells": {"Pd 4d": {"electrons_per_atom": 9.2, "centre_eV": -4.35, "lower_mark_eV": -6.3, "upper_mark_eV": -2.6}, "Sn 5s": {"electrons_per_atom": 1.4, "centre_eV": -7.98, "lower_mark_eV": -10.7, "upper_mark_eV": -2.2}, "Sn 5p": {"electrons_per_atom": 2.6, "centre_eV": -4.06, "lower_mark_eV": -8.2, "upper_mark_eV": -1.0}, "Si 3p": {"electrons_per_atom": 2.7, "centre_eV": -4.19, "lower_mark_eV": -7.6, "upper_mark_eV": -1.1}}, "states_at_the_fermi_level_per_eV_per_atom": 0.26, "mean_states_per_eV_per_atom_in_ranges_from_the_fermi_level": {"−1.5 to 0 eV": 0.28, "−0.3 to 0 eV": 0.25, "0 to 0.3 eV": 0.3, "0 to 1.5 eV": 0.33}, "shares_at_the_fermi_level_percent": {"Si 3p": 38, "Pd 4d": 30, "Sn 5p": 12, "Sn 5s": 3, "the rest": 17}, "states_at_the_fermi_level_per_eV_per_atom_of_its_element": {"Pd 4d": 0.16, "Sn 5s": 0.062, "Sn 5p": 0.25, "Si 3p": 0.26}}, "structure": {"cell": {"a": 5.751, "b": 3.552, "c": 6.268, "beta": 90.15}, "sites": [["Pd", "1a", 0, 0, 0], ["Pd", "1a", 0.4848, 0, 0.9009], ["Pd", "1b", 0.0099, 0.5, 0.4087], ["Pd", "1b", 0.4728, 0.5, 0.5473], ["Sn", "1a", 0.6705, 0, 0.2944], ["Si", "1a", 0.1703, 0, 0.6372], ["Si", "1b", 0.2986, 0.5, 0.1243], ["Si", "1b", 0.8065, 0.5, 0.7831]], "relaxed_in": "r²SCAN", "starting_structure": "a calculated one from the Open Quantum Materials Database"}, "ground_state": {"method": "r²SCAN", "program": "our DFT code", "energy_above_hull_meV_per_atom": 48, "magnetic_order": "none"}, "notes_on_the_results": {"notes": ["Within 1.5 eV of the Fermi level the density of states, per eV and atom and averaged over about 0.1 eV, is highest (0.47) at the lower end of that range. Within 1.5 eV of the Fermi level it is lowest (0.22) at −0.50 eV."]}, "run_times": {"this_property": ["Our DFT code, r²SCAN single point with density of states (8 atoms, 360 k-points, 2,508-point k-mesh for the density of states): 50 s on 16 vCPUs (AMD EPYC)."]}}